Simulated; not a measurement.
{"material": "amorphous Ni₄₂W₃₅B₁₅P₈", "nominal_atomic_percent": {"B": 15.0, "Ni": 42.0, "P": 8.0, "W": 35.0}, "how_its_cells_were_made": "The learned potential PET-MAD-S 1.6 cooled 6 melts of about 100 atoms (starting temperature 4200 to 4400 K) at 120 K/ps, with its pressure corrected to DFT's, to 45% of their starting temperature, and then to 300 K in a few ps. VASP, in r²SCAN at one k-point, without spin, then relaxed each glass's atoms and volume at 0 K. So fast a quench leaves more disorder than a real glass has, and the composition may really crystallise or unmix.", "cell": "Number 4 of 6. One cell's values scatter about the glass's.", "atoms_in_the_cell": {"B": 16, "Ni": 43, "P": 8, "W": 36}, "structure": {"method": "A learned potential's quench, relaxed in r²SCAN by VASP.", "cubic_cell_side_angstrom": 10.703, "positions_angstrom": {"B": [[9.71, 8.05, 1.8], [7.09, 7.77, 8.25], [8.03, 2.5, 1.52], [4.27, 2.86, 4.55], [1.21, 3.39, 6.28], [0.86, 5.9, 4.2], [2.7, 9.01, 8.59], [2.03, 1.95, 6.93], [0.14, 1.06, 9.36], [6.97, 2.11, 6.87], [10.37, 1.23, 4.23], [8.61, 6.58, 4.55], [5.92, 6.88, 2.82], [2.18, 2.32, 0.91], [9.88, 10.37, 10.12], [4.58, 9.87, 6.05]], "Ni": [[8.71, 1.37, 3.01], [3.63, 1.06, 0.86], [6.85, 6.27, 9.61], [9.9, 4.07, 6.8], [7.88, 0.2, 9.65], [5.72, 10.56, 1.32], [2.02, 7.16, 5.26], [4.39, 10.14, 8.24], [5.04, 4.89, 8.45], [7.77, 2.64, 10.15], [1.05, 9.84, 9.28], [10.09, 6.54, 0.5], [6.19, 8.79, 2.78], [3.96, 5.97, 6.48], [6.44, 1.34, 5.11], [10.38, 10.49, 2.58], [8.68, 0.24, 5.33], [4.79, 7.58, 1.08], [0.69, 2.82, 10.45], [0.65, 2.74, 8.17], [0.17, 3.84, 4.56], [2.15, 7.36, 1.04], [6.76, 7.28, 4.77], [0.31, 9.0, 0.68], [1.18, 0.6, 0.43], [9.07, 3.74, 2.9], [0.02, 1.51, 6.18], [6.45, 6.27, 7.04], [10.33, 7.08, 5.25], [9.52, 1.33, 0.56], [9.09, 6.27, 7.5], [7.47, 5.6, 3.16], [7.83, 5.05, 5.47], [1.97, 7.39, 9.39], [3.08, 6.39, 3.09], [1.27, 4.92, 2.54], [6.45, 9.69, 5.0], [1.4, 5.15, 10.24], [3.29, 8.35, 6.8], [3.11, 3.54, 7.55], [2.93, 9.83, 4.77], [5.71, 8.47, 6.91], [9.79, 6.22, 2.96]], "P": [[6.14, 4.18, 10.08], [2.96, 5.35, 1.11], [5.18, 0.37, 10.02], [3.01, 5.5, 8.74], [10.43, 4.32, 1.13], [6.92, 0.17, 3.19], [3.43, 8.63, 2.52], [10.61, 6.61, 9.1]], "W": [[9.71, 4.4, 9.39], [1.97, 10.47, 6.94], [4.45, 7.84, 4.64], [5.52, 3.72, 6.23], [8.02, 4.73, 0.84], [6.58, 3.14, 3.28], [1.21, 5.52, 7.19], [8.27, 9.9, 1.26], [8.48, 2.77, 5.29], [8.76, 8.67, 3.71], [3.63, 3.52, 10.31], [6.87, 10.66, 7.36], [4.15, 1.34, 6.32], [4.51, 0.92, 3.39], [3.47, 3.26, 2.5], [7.53, 4.19, 7.88], [6.27, 8.87, 10.14], [3.29, 9.41, 10.7], [8.92, 8.38, 9.43], [9.78, 10.31, 7.73], [5.34, 5.14, 1.5], [0.49, 8.16, 7.32], [0.53, 2.31, 2.42], [8.85, 1.97, 8.03], [0.91, 8.13, 3.12], [5.18, 5.2, 4.19], [2.04, 1.81, 4.61], [2.68, 1.35, 9.07], [2.63, 4.53, 4.89], [0.18, 9.71, 5.1], [5.43, 2.21, 8.58], [5.78, 2.32, 0.97], [4.56, 7.47, 8.82], [2.14, 10.65, 2.56], [8.32, 8.43, 6.44], [7.58, 7.3, 1.18]]}}, "density": {"method": "The volume that VASP's r²SCAN gave after the learned potential's quench.", "known_error": "Against 31 measured amorphous metals it was 3% high on average, and its root-mean-square error in a change was 9%.", "g_per_cm3": 13.0}, "resistivity": {"method": "Calculated by the Kubo–Greenwood formula, in r²SCAN without spin, by our plane-wave PAW DFT code, at 500 eV on a shifted 3×3×3 mesh. The formula's delta function is broadened to a half-width of 0.1 eV at 1/e of its height. The conductivity is averaged over the axes. The structure is VASP's relaxed one, with no thermal motion, so the temperature enters only by the Fermi function. Spin–orbit coupling, localisation beyond the cell, and a real sample's impurities, voids and surfaces are left out.", "known_error": "It narrowly missed our bar on 93 measured amorphous metals with under 40% of Mn, Fe and Co. It was about 10% low on average, and the root-mean-square error of the logarithm was 26% (32% among films), against 53% for one constant. By a split made afterwards, the 71 that are based on transition metals give 21% against 28%, with 83% of clearly different pairs in the right order, where our bar is 85%. All ten that measure over 300 µΩ cm came out at 0.4 to 0.7 of that. Only one of the 93 held nitrogen, and none was a boride or phosphide of an early transition metal.", "cautions": ["Some of these results are doubtful; see the notes after them."], "at_300_k_microohm_cm": 180.0, "at_other_broadenings_microohm_cm": {"0.05 eV": 184.0, "0.2 eV": 174.0, "0.4 eV": 165.0}, "notes_on_the_results": {"cautions": ["In this cell, the program found no broadening at which the conductivity is level at 300 K.", "Among the checked alloys that were calculated at 100 to 200 µΩ cm, one constant did as well as this method (22%), so a small difference from another such alloy may not be real."]}}, "density_of_states": {"method": "Our sums over the same levels, in r²SCAN without spin, by our plane-wave PAW DFT code, each broadened by exp(−x²/s²) with s = 0.15 eV, and counting both spins.", "known_error": "It wasn't checked against measurements. A measured Sommerfeld coefficient is larger than the bare one, by the electrons' coupling to vibrations and spins.", "at_the_fermi_level_per_ev_and_atom": 0.58}, "run_times": ["r²SCAN ground state and Kubo–Greenwood sums in our DFT code (103 atoms): 191 s on 16 vCPUs (AMD EPYC)."]}